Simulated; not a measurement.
{"series": "Core levels after adsorption of the hydrides of Ge, As, Se and Br on bare AlN(10-10)", "what_changes": "the element", "about": "These values are gathered from the members' own records, and the series may have further members that aren't given here. A pair of members is compared in the methods that have both. The methods disagree on it if two put it in opposite orders, each by more than any stated margin, and it's otherwise too close to tell if one is within that margin. Signs are counted likewise. A percentage is null where the mean size is within the margin. Agreement between methods doesn't show that they're right.", "quantities": [{"quantity": "shift of the named atom's line from the free molecule's, in eV", "methods_and_checks": ["Plane-wave PAW DFT in VASP 6.6.1, as the difference of total energies with and without a core hole, corrected on a surface for the hole's periodic images. Each functional takes the same structure, which r²SCAN+rVV10 in our DFT code relaxed, mostly from a learned potential's proposal. Each element's binding energies are tied to one measured line, so the functionals' agreement on their size shows little, and it's their changes between members that test them. The runs have a frozen core, and on our test molecules r²SCAN's 2p shifts of Al, Si, P and S were on average 6 to 7% larger than all-electron PySCF's, by up to 0.6 eV, and some metals' were off by as large a share or more. A small shift whose initial- and final-state parts nearly cancel can be off by a larger one. A member with unlike atoms of an element gives the sort that its note names. Unless the quantity names an element, that atom can be of another element from one member to the next, as the one that binds comes first. Outside metals each face has its own zero, its vacuum level, so a change of binding energy between faces includes that of their potentials, and spectra wouldn't show it as it stands. Members can differ in their site and coverage, and their own records have the known errors."], "members": [{"member": "AsH3", "note": "3d5/2 of As in AsH3, bonded to 3 H, and to Al of the surface; counted from free AsH3's As bonded to 3 H; its sort is unchecked against measurements", "r²SCAN": -0.46, "HSE06": -0.42, "PBEsol": -0.56}, {"member": "HBr", "note": "3d5/2 of Br in HBr, bonded to H, and to Al of the surface; counted from free HBr's Br bonded to H; its sort is unchecked against measurements", "r²SCAN": -0.53, "HSE06": -0.49, "PBEsol": -0.67}], "agreement": {"margin": 0.1, "all methods": {"on_each_member's_sign": {"agree": 2, "disagree": 0}, "on_each_pair's_order": {"agree": 0, "disagree": 0, "too_close_to_tell": 1}}, "HSE06 against r²SCAN": {"on_each_member's_sign": {"agree": 2, "disagree": 0}, "on_each_pair's_order": {"agree": 0, "disagree": 0, "too_close_to_tell": 1}, "mean_difference": 0.04, "mean_absolute_difference_as_percent_of_the_mean_size": 8.1, "mean_absolute_difference_in_changes_between_members_as_percent_of_their_mean_size": null}, "PBEsol against r²SCAN": {"on_each_member's_sign": {"agree": 2, "disagree": 0}, "on_each_pair's_order": {"agree": 0, "disagree": 0, "too_close_to_tell": 1}, "mean_difference": -0.12, "mean_absolute_difference_as_percent_of_the_mean_size": 24.2, "mean_absolute_difference_in_changes_between_members_as_percent_of_their_mean_size": null}}}, {"quantity": "shift from the substrate's own line, of a surface atom that the species has changed, in eV", "methods_and_checks": ["Plane-wave PAW DFT in VASP 6.6.1, as the difference of total energies with and without a core hole, corrected on a surface for the hole's periodic images. Each functional takes the same structure, which r²SCAN+rVV10 in our DFT code relaxed, mostly from a learned potential's proposal. Each element's binding energies are tied to one measured line, so the functionals' agreement on their size shows little, and it's their changes between members that test them. The runs have a frozen core, and on our test molecules r²SCAN's 2p shifts of Al, Si, P and S were on average 6 to 7% larger than all-electron PySCF's, by up to 0.6 eV, and some metals' were off by as large a share or more. A small shift whose initial- and final-state parts nearly cancel can be off by a larger one. A member with unlike atoms of an element gives the sort that its note names. Unless the quantity names an element, that atom can be of another element from one member to the next, as the one that binds comes first. Outside metals each face has its own zero, its vacuum level, so a change of binding energy between faces includes that of their potentials, and spectra wouldn't show it as it stands. Members can differ in their site and coverage, and their own records have the known errors."], "members": [{"member": "AsH3", "note": "2p3/2 of surface Al bonded to 3 N, and to As of the species; its sort is unchecked against measurements", "r²SCAN": 0.44, "HSE06": 0.49, "PBEsol": 0.43}, {"member": "HBr", "note": "2p3/2 of surface Al bonded to 3 N, and to Br of the species; its sort is unchecked against measurements", "r²SCAN": 0.66, "HSE06": 0.72, "PBEsol": 0.63}], "agreement": {"margin": 0.1, "all methods": {"on_each_member's_sign": {"agree": 2, "disagree": 0}, "on_each_pair's_order": {"agree": 1, "disagree": 0}}, "HSE06 against r²SCAN": {"on_each_member's_sign": {"agree": 2, "disagree": 0}, "on_each_pair's_order": {"agree": 1, "disagree": 0}, "mean_difference": 0.055, "mean_absolute_difference_as_percent_of_the_mean_size": 10.0, "mean_absolute_difference_in_changes_between_members_as_percent_of_their_mean_size": 4.5}, "PBEsol against r²SCAN": {"on_each_member's_sign": {"agree": 2, "disagree": 0}, "on_each_pair's_order": {"agree": 1, "disagree": 0}, "mean_difference": -0.02, "mean_absolute_difference_as_percent_of_the_mean_size": 3.6, "mean_absolute_difference_in_changes_between_members_as_percent_of_their_mean_size": 9.1}}}]}